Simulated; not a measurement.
{"formula": "HfNbMn2", "space_group": "I4/mmm", "property": "optical response and colour of a metal", "method": {"name": "r²SCAN", "program": "dft", "known_error": "In our tests on 21 metals, its reflectance near 633 nm missed the measured one by 4 percentage points in the median, but by 19 to 28 in copper, TiN and AuAl₂, and in an earlier test by 38 in VN."}, "notes": ["The spectrum is that of independent particles, without local fields or spin–orbit coupling. The free electrons' damping isn't calculated, but taken as 0.1 eV. The transitions between bands are smeared by 0.1 eV, and their lifetimes, which would smooth peaks and dips, are left out.", "A reflectance is a flat surface's at normal incidence, and the colour is that of its mirror reflection in daylight. They and ε are means over polarisations. The film is free-standing and has that mean ε, and the sunlight is AM1.5G. The sphere is far smaller than the wavelength, and a value for a range is a mean over photon energy.", "These are the figures of the magnetic order that is given, and can change much with that order. The plasma energy and colour can be far off if the moments are false.", "The lowest plasmon is taken as the first energy at which ε₁ rises through zero with an ε₂ under 2, or under 5 if that zero is sharp. The strongest peak of energy loss can lie far higher. Over 8 eV ε₁ often grazes zero, so the plasmon can be many eV wide, and another zero could have counted. Its energy hasn't been tested against measurement.", "The remaining notes are on the crystal's structure and ground state.", "r²SCAN can give a metal moments that are too large, or that the real one lacks, and can choose the wrong order.", "r²SCAN's large moments on Mn made several metals' volumes over 5% too large in our tests."], "caution": "The crystal's structure or ground state is in some doubt; see the notes after the results.", "structure": {"cell": {"a": 4.166, "c": 7.847}, "sites": [["Hf", "2a", 0, 0, 0], ["Nb", "2b", 0, 0, 0.5], ["Mn", "4d", 0, 0.5, 0.25]], "relaxed_in": "r²SCAN", "starting_structure": "a calculated one from the Alexandria database"}, "values": {"unscreened_plasma_energy_of_free_electrons_eV": 3.29, "least_unscreened_plasma_energy_over_polarisations_eV": 2.27, "polarisation_of_plasmon_and_onset": "across c", "lowest_plasmon_eV": 18.28, "interband_onset_eV": null, "reflectance_percent": {"450 nm": 63, "550 nm": 65, "633 nm": 61, "650 nm": 61}, "permittivity_at_633_nm": {"ε1": 8.5, "ε2": 38}, "interband_ε2": {"0.5 eV": 37, "0.75 eV": 38, "1 eV": 27, "1.25 eV": 27, "1.5 eV": 29, "2 eV": 39, "3 eV": 15, "5 eV": 8.7}, "colour_CIELAB": {"L*": 84, "a*": -4, "b*": 1, "C*": 4}, "sunlight_absorbed_by_an_opaque_piece_percent": 40, "daylight_through_a_10_nm_film_percent": 11, "width_of_hyperbolic_range_eV": 0.0, "absorption_of_a_small_sphere_in_water_um2_per_um3": {"400 to 700 nm": 11, "700 to 1350 nm": 3.3}, "mean_interband_ε2_from_800_to_2500_nm": 31}, "ground_state": {"method": "r²SCAN", "program": "dft", "energy_above_hull_meV_per_atom": 125, "magnetic_order": "antiferromagnetic"}, "notes_on_the_results": {"notes": ["The free electrons' plasma energy is 3.29 eV (3.7 across c and 2.3 along c). The plasmon is given for light polarised across c, where the crystal conducts best. That polarisation's ε₁ first rises through zero at 0.62 eV, but with an ε₂ of 43 that is too damped to count as a plasmon. The lowest zero that is sharp, or has little loss, is the plasmon at 18.28 eV.", "Up to 8 eV, the mean ε₂ of the transitions between bands has a local peak of 40 at 2.1 eV. For light polarised across c, the ε₂ of the transitions between bands is already over 1 at 0.3 eV, the lowest energy that is looked at, so no onset is given. A clear window, in which it stays under 1 just above the plasmon, is looked for only where the plasmon lies under 5 eV.", "At 633 nm, depending on the polarisation, it reflects 59% across c and 64% along c, a contrast of 5 points.", "The absorption of a small sphere of it in water has no strong, clear peak between 0.5 and 5 eV, but rises to 57 μm² per μm³ by 5 eV. The sphere's plasmon needs ε₁ near −3.5 and a small ε₂.", "From 4.98 eV to 5.44 eV, ε₁ is negative for one polarisation and positive for another, and that is the widest of several such stretches. But to count as hyperbolic it has to be larger in size than ε₂ in both, and no such range is 0.05 eV wide. Within that stretch it comes nearest at 5.08 eV, where ε is −1.4 + 9.3i across c and 0.29 + 8.7i along c.", "The remaining notes are on the crystal's structure and ground state.", "The crystal's relaxation began in space group Fm-3m with 4 atoms in the primitive cell, and didn't keep that symmetry.", "Against the structure on which the magnetic orders were first compared, the lowest one's relaxation strains the crystal by up to 17.2%."]}, "run_times": {"this_property": ["r²SCAN single point with independent-particle optics (8 atoms, 648 k-points, 324-point k-mesh for the optics, 151 bands, k·p interpolation between the k-points, spin-polarised): 3.1 min on 4 vCPUs (AMD EPYC)."]}}